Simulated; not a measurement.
{"formula": "Hf3N4", "space_group": "C2/m", "property": "point defect", "of": {"defect": "interstitial N"}, "method": {"name": "HSE06 supercell at one k-point, with the atoms held where r²SCAN left them after a search in PBEsol, and corrected for its size", "program": "VASP 6.6.1, with our DFT code for the band gap and the permittivities, and pydefect 0.10.1 for the correction"}, "notes": ["Charges from +3 to −3 were calculated, in a supercell of 63 atoms whose images lie 9.6 Å apart. There, at one mean-value k-point, away from Γ, VASP relaxed 28 defect structures with PBEsol, and then, with r²SCAN, the best at each charge that the defect held. A relaxation stops, often at its first step in the second functional, once it is predicted to gain under 4 meV more in the first or 8 meV in the second, and that gain is counted. One that runs out of steps may have up to 50 meV left. The size correction (after Kumagai and Oba) uses a static permittivity of 31 to 64 by axis.", "VASP then ran HSE06 on six of the defect's structures and on the perfect cell, with the atoms held. Those are the states that were stable in r²SCAN or might become so, and the hybrid hasn't tested any other charge. The valence-band top is the perfect cell's highest level, moved by r²SCAN's step from its k-point to the true top, and the gap of 1.9 eV is HSE06's by our DFT code. These values leave out spin–orbit coupling, which hardly changes the ground state's gap.", "The search stops at a charge of +3, though the defect has more electrons to lose. So a level may be missing where the Fermi level is low.", "Each charge's spin was chosen at a k-point that splits degenerate levels, and in PBEsol unless another came close there, so a higher one may be the true one. Only its likeliest places were calculated, so a lower one may have been missed. Only the nearest neighbours are listed, so longer bonds may be left out.", "The remaining notes are on the crystal's structure and ground state.", "The gap in r²SCAN is typically 20 to 30% too narrow, by our tests."], "caution": "Some of these results are doubtful; see the notes after them.", "values": {"host_band_gap_eV": 1.89, "stable_charges": [3, 2, 1, 0, -1], "further_charges_may_be_stable": true, "transition_levels": [{"charges": "+3/+2", "above_valence_band_eV": 0.53, "below_conduction_band_eV": 1.36}, {"charges": "+2/+1", "above_valence_band_eV": 0.89, "below_conduction_band_eV": 0.99}, {"charges": "+1/0", "above_valence_band_eV": 0.96, "below_conduction_band_eV": 0.93}, {"charges": "0/-1", "above_valence_band_eV": 1.83, "below_conduction_band_eV": 0.05}]}, "structure": {"cell": {"a": 10.579, "b": 3.201, "c": 5.631, "beta": 105.48}, "sites": [["Hf", "2a", 0, 0, 0], ["Hf", "4i", 0.2272, 0, 0.7262], ["N", "4i", 0.1547, 0, 0.3401], ["N", "4i", 0.3799, 0, 0.1098]], "relaxed_in": "r²SCAN", "starting_structure": "a calculated one from the Open Quantum Materials Database"}, "ground_state": {"method": "r²SCAN", "program": "our DFT code", "energy_above_hull_meV_per_atom": 0, "magnetic_order": "none"}, "notes_on_the_results": {"notes": ["As the Fermi level rises through the gap, the defect's charge goes from +3 to +2, then +1, then 0, then −1. (+3/+2) lies 0.53 eV above the valence-band top and 1.36 eV below the conduction-band bottom. (+2/+1) lies 0.89 eV above the valence-band top and 0.99 eV below the conduction-band bottom. (+1/0) lies 0.96 eV above the valence-band top and 0.93 eV below the conduction-band bottom. (0/−1) lies 1.83 eV above the valence-band top and 0.05 eV below the conduction-band bottom.", "Counting from the valence-band top, the study from r²SCAN's energies, in the same gap, has (+3/+2) at 0.38 eV; (+2/+1) at 0.87 eV; (+1/0) at 0.92 eV; (0/−1) at 1.82 eV.", "At a charge of −1, it has 1 N at 1.38 Å. At a charge of 0, with one unpaired electron and 62% of the atoms' spin on one N, it has 1 N at 1.39 Å. At a charge of +1, it has 1 N at 1.28 Å. At a charge of +2, with one unpaired electron and 67% of the atoms' spin on two N, it has 1 N at 1.20 Å. At a charge of +3, it has 2 N at 1.32 to 1.39 Å.", "At a charge of +3, HSE06 leaves a force of 2.0 eV/Å, net of any in the perfect cell, on an atom, so that state might gain up to some tenths of an eV by relaxing.", "In r²SCAN another spin lay about as low at a charge of +1. The hybrid wasn't run with that spin, so such a charge may be more stable than it seems here.", "The charge +1 is stable by only 0.03 eV, which is within this method's error, so it may not be stable at all. The level (0/−1) lies so near the conduction-band bottom that the charge −1 may not be stable."], "on_the_method": {"known_error": "This sort of defect wasn't checked systematically, but donors' levels deeper than 0.1 eV were 0.3 eV from measured ones on average, and anion vacancies' 0.5 eV."}}, "run_times": {"this_property": ["Our DFT code, r²SCAN single point (7 atoms, 108 k-points): 7 s on 4 vCPUs (Intel Xeon).", "Our DFT code, HSE06 single point with band energies (7 atoms, 196 k-points, bands at 4 k-points): 2.3 min on 16 vCPUs (Intel Xeon).", "Our DFT code, r²SCAN single point with band energies (7 atoms, 225 k-points, bands at 4 k-points): 10 s on 4 vCPUs (Intel Xeon).", "Our DFT code, r²SCAN DFPT Γ-point phonons, permittivity and Born charges with their ground state (7 atoms, 240 k-points, further k-points of its own for the field's response): 59 s on 16 vCPUs (AMD EPYC).", "pydefect, finite-size charge corrections, 38 runs: 2 to 5 s each on 4 vCPUs, summing to 1.8 min.", "Its runs, timed or not, include those on the perfect crystal, and the semilocal search for the defect's structures."]}}